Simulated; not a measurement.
{"formula": "Y2AuAl2", "space_group": "P4/mbm", "property": "relaxed structure and formation energy", "method": {"name": "r²SCAN", "program": "our DFT code", "known_error": "On alloys and other crystals with few anions or none in our tests, it missed measured formation enthalpies by 0.05 eV per atom and volumes by 1.5% on average. Its competing phases and elements may have used any of our builds. Put on one zero, their energies agreed within 0.13 meV per atom in nine of ten, but about one magnetic run in fifty ended in another state."}, "notes": ["A learned potential took the relaxation's first steps, and DFT finished it. No distortion of lower symmetry was looked for, except any that an order of spins or orbitals brings, so the crystal may be unstable against one.", "The values with spin–orbit coupling rest on a further run, with no atom moved. All the others leave it out. In our tests on six compounds, our DFT code and VASP differed by 0.01 eV per atom on average in the coupling's effect on the formation energy.", "The hull is built from a list of measured and predicted phases of these elements, in the same method. Most of those were relaxed by a learned potential and then loosely by DFT, which in a few left the potential's cell as it was.", "In our tests the cohesive energies of 22 transition metals missed by 0.4 eV per atom on average, and a compound carries its elements' errors in proportion.", "The states at the Fermi level are averaged over about 0.1 eV.", "The formation energy is relative to hcp Y (ferromagnetic in r²SCAN, unlike the real metal; the moments lower that metal by about 40 meV per Y atom), fcc Au and fcc Al."], "structure": {"cell": {"a": 6.858, "c": 4.685}, "sites": [["Y", "4g", 0.1701, 0.6701, 0], ["Au", "2b", 0, 0, 0.5], ["Al", "4h", 0.3643, 0.8643, 0.5]], "relaxed_in": "r²SCAN", "before_relaxation": {"source": "a calculated one from the Alexandria database", "space_group": "P4/mbm", "cell": {"a": 6.898, "c": 4.686}, "sites": [["Y", "4g", 0.1697, 0.6697, 0], ["Au", "2b", 0, 0, 0.5], ["Al", "4h", 0.3649, 0.8649, 0.5]]}}, "values": {"formation_energy_eV_per_atom": -0.646, "energy_above_hull_meV_per_atom": 85, "cohesive_energy_eV_per_atom": 4.42, "band_gap_eV": 0.0, "states_at_fermi_level_per_eV_per_atom": 0.66, "unenhanced_sommerfeld_coefficient_mJ_per_K2_per_mol_of_atoms": 1.56, "density_g_per_cm3": 6.46, "volume_Å3_per_atom": 22.04, "magnetic_order": "none", "formation_energy_with_spin_orbit_eV_per_atom": -0.664, "band_gap_with_spin_orbit_eV": 0.0, "states_at_fermi_level_with_spin_orbit_per_eV_per_atom": 0.65, "dimensions_of_bonding": 3, "is_polar": false, "nearest_neighbours_Å": {"Al–Al": 2.63, "Au–Al": 2.67, "Y–Al": 3.01}, "neighbours": {"Y": "6 Al (2 at 3.01 and 4 at 3.15 Å), 5 Y (1 at 3.30 and 4 at 3.60 Å) and 4 Au at 3.46 Å", "Au": "4 Al at 2.67 Å and 8 Y at 3.46 Å [cuboctahedron]", "Al": "1 Al at 2.63 Å, 2 Au at 2.67 Å and 6 Y (2 at 3.01 and 4 at 3.15 Å)"}, "lowest_mixture_of_other_formulas": [{"formula": "YAl2", "space_group": "Fd-3m", "share_of_atoms": 0.6, "formation_energy_eV_per_atom": -0.581, "structure_is_from": "the Materials Project"}, {"formula": "YAu", "space_group": "Cmcm", "share_of_atoms": 0.4, "formation_energy_eV_per_atom": -0.957, "structure_is_from": "the Materials Project"}], "energy_above_that_mixture_meV_per_atom": 85}, "notes_on_the_results": {"notes": ["Another structure of this formula, one from Alexandria in space group C2/m, lies 61 meV per atom below the crystal. That structure has a formation energy of −0.708 eV per atom and 22.6 Å³ per atom, and is listed with 10 atoms in its primitive cell. On its own mesh of k-points, that structure's gap is zero in r²SCAN.", "No lower state came from starting with parallel or opposed spins. The first, coarse run had moments, which died in the relaxation."]}, "run_times": {"relaxation_and_ground_state": ["The learned potential PET-MAD, first guess at the structure, which DFT may not use (10 atoms): 14 s on 4 vCPUs (AMD EPYC).", "Our DFT code, r²SCAN single point, 10 runs: from 12 s (10 atoms, 144 k-points, light settings) to 75 s (20 atoms, 72 k-points, spin-polarised, light settings) on 4 vCPUs (Intel Xeon), summing to 5.6 min.", "Our DFT code, r²SCAN single point (20 atoms, 72 k-points, spin-polarised, light settings): 15 s on 16 vCPUs (Intel Xeon).", "Our DFT code, r²SCAN relaxation, 2 runs (10 atoms, 180 k-points, spin-polarised): 13 s (4 steps) and 19 s (5 steps) on 16 vCPUs (Intel Xeon).", "Our DFT code, r²SCAN single point with band energies (10 atoms, 192 k-points, bands at 118 k-points): 8 s on 16 vCPUs (Intel Xeon).", "Our DFT code, r²SCAN single point with density of states (10 atoms, 108 k-points, 864-point k-mesh for the density of states): 22 s on 4 vCPUs (Intel Xeon).", "Our DFT code, r²SCAN+SOC single point with density of states (10 atoms, 108 k-points, 864-point k-mesh for the density of states): 24 s on 16 vCPUs (Intel Xeon).", "Together these used 46 vCPU-minutes."]}}